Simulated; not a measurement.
{"formula": "Sr2FeO3Br", "space_group": "P4/nmm", "property": "orbital make-up of the electronic states", "method": {"name": "r²SCAN+U+rVV10 (U = 2.5 eV on Fe), with Löwdin's projections of the states", "program": "our DFT code", "known_error": "In our tests on eleven compounds of Cr to Ni, VASP's U, which acts on other orbitals than our DFT code's, gave the d states 1 to 9 points more of the valence edge, in one made the lowest empty state another band's, and moved the d states' centre up by up to 0.4 eV and the anion's p down by up to 0.6 in the five where those were compared, while another choice of orbitals often changes a share by 10 to 60% of itself."}, "notes": ["Our DFT code projects the states on free atoms' orbitals, made orthogonal by Löwdin's method, and our own script averages over energy, so counts and shares are approximate.", "A shell's centre is the mean energy of the middle 80% of its filled states, over all its element's atoms, and its marks are the means around their 10% and 90% points. Its count includes its share of the bonds, so a formally empty shell has one too.", "What a shell has below the lowest energy that is counted, as in the 2s bands of N, O and F, is left out, so its count can be short.", "Energies are from the valence-band top, and states are counted down to −12 eV. A shell may have gaps between its marks, so its centre is a mean and needn't be a level. Weight in a distant band can pull a mark far out, and the centre too.", "The U lowers the filled states of the shell that it acts on and raises the empty ones, so these figures depend on its size.", "The shares of the highest filled and the lowest empty state are means over any states that are degenerate with them. Those within 0.3 eV can differ, since a flatter band nearby can outweigh that state.", "The rest of the states lies in shells that aren't named, such as most elements' outer s, or in no orbital, as between the atoms. Most metals' empty p shells aren't projected on, so their neighbours' counts and shares take in part of that weight.", "The empty d shell of Sr is projected on for the shares, and not for the counts.", "The d shell of Sr is wide enough to take in part of the neighbours' states, so its weight in the filled states can be too high.", "These states are calculated without spin–orbit coupling, which would split Br 4p.", "The remaining notes are on the crystal's structure and ground state.", "In our tests on oxides, the gap in r²SCAN with a U missed measured ones by 0.5 eV on average, and was about as often too wide as too narrow.", "r²SCAN+U+rVV10 can choose the wrong magnetic order, or give one to a crystal that really has none."], "values": {"filled_shells": {"Fe 3d": {"electrons_per_atom": 5.7, "centre_eV": -5.24, "lower_mark_eV": -6.3, "upper_mark_eV": -1.3}, "O 2p": {"electrons_per_atom": 5.3, "centre_eV": -2.13, "lower_mark_eV": -4.5, "upper_mark_eV": -0.7}, "Br 4p": {"electrons_per_atom": 5.7, "centre_eV": -2.14, "lower_mark_eV": -3.3, "upper_mark_eV": -1.3}}, "shares_within_0.3_eV_of_the_valence_band_top_percent": {"O 2p": 71, "Fe 3d": 23, "Br 4p": 2, "Sr 4d": 1, "the rest": 3}, "shares_within_0.3_eV_of_the_conduction_band_bottom_percent": {"Fe 3d": 85, "O 2p": 11, "Sr 4d": 3, "the rest": 2}, "shares_of_the_highest_filled_state_percent": {"O 2p": 74, "Fe 3d": 22, "Br 4p": 1, "the rest": 3}, "shares_of_the_lowest_empty_state_percent": {"Fe 3d": 83, "O 2p": 11, "Sr 4d": 5, "the rest": 1}}, "structure": {"origin_choice": 2, "cell": {"a": 3.929, "c": 15.15}, "sites": [["Sr", "2c", 0.25, 0.25, 0.0905], ["Sr", "2c", 0.25, 0.25, 0.3234], ["Fe", "2c", 0.25, 0.25, 0.8048], ["O", "2c", 0.25, 0.25, 0.9299], ["O", "4f", 0.75, 0.25, 0.2168], ["Br", "2c", 0.25, 0.25, 0.5848]], "relaxed_in": "r²SCAN+U+rVV10 (U = 2.5 eV on Fe)", "starting_structure": "a measured one from the Crystallography Open Database"}, "ground_state": {"method": "r²SCAN+U+rVV10", "program": "our DFT code", "energy_above_hull_meV_per_atom": 0, "magnetic_order": "antiferromagnetic"}, "run_times": {"this_property": ["Our DFT code, r²SCAN+U+rVV10 single point with density of states, 2 runs (28 atoms, 75 k-points, 400-point k-mesh for the density of states, spin-polarised): 77 to 82 s each on 16 vCPUs (AMD EPYC).", "Of these, the runs added for the analysis of the shells (methods run: r²SCAN+U+rVV10) used 21 vCPU-minutes.", "Of these, the runs added for the analysis of the band edges (methods run: r²SCAN+U+rVV10) used 22 vCPU-minutes.", "A calculation may also rest on runs that weren't added for it."]}}